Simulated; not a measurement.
{"formula": "VCr3", "space_group": "Immm", "property": "relaxed structure and formation energy", "method": {"name": "r²SCAN", "program": "dft", "known_error": "On magnetic metals in our tests, it missed measured formation enthalpies by 0.08 eV per atom and volumes by 2% on average. Its competing phases and elements may have used one too. Put on one zero, their energies agreed within 0.13 meV per atom in nine of ten, but about one magnetic run in fifty ended in another state."}, "notes": ["A learned potential took the relaxation's first steps, and DFT finished it. No distortion of lower symmetry was looked for, except any that an order of spins or orbitals brings, so the crystal may be unstable against one.", "The hull is built from a list of measured and predicted phases of these elements, in the same method. Most of those were relaxed by a learned potential and then loosely by DFT, which in a few left the potential's cell as it was.", "In our tests the cohesive energies of 22 transition metals missed by 0.4 eV per atom on average, and a compound carries its elements' errors in proportion.", "The states at the Fermi level are averaged over about 0.1 eV.", "A label such as Cr1 counts that element's sites, in the structure's order.", "The formation energy is relative to bcc V and antiferromagnetic bcc Cr.", "r²SCAN puts the magnetic metals Cr, Fe and Co too low in energy beside many of their compounds, so one that has been made can seem unstable, most of all where that element is among its competing phases. In our tests, the formation energies of CoSb, Co₂P, Zr₂Co, HfCo₂, FeGe, FeSi and Cr₃Si lay about 0.1 to 0.2 eV per atom above measured ones, but those of Pt's alloys with Cr or Fe (CrPt₃, FePt, FePt₃ and Fe₃Pt) lay about as far below.", "r²SCAN can give a metal moments that are too large, or that the real one lacks, and can choose the wrong order."], "values": {"formation_energy_eV_per_atom": 0.031, "energy_above_hull_meV_per_atom": 31, "cohesive_energy_eV_per_atom": 3.75, "band_gap_eV": 0.0, "states_at_fermi_level_per_eV_per_atom": 0.64, "unenhanced_sommerfeld_coefficient_mJ_per_K2_per_mol_of_atoms": 1.51, "density_g_per_cm3": 6.66, "volume_Å3_per_atom": 12.91, "magnetic_order": "antiferromagnetic", "kind_of_order_is_decided_in_this_method": true, "net_moment_μB_per_formula_unit": 0.0, "dimensions_of_bonding": 3, "is_polar": false, "nearest_neighbours_Å": {"Cr–Cr": 2.55, "V–Cr": 2.55}, "neighbours": {"V": "12 Cr (4 at 2.55, 4 at 2.58 and 4 at 2.96 Å) and 2 V at 2.92 Å", "Cr1": "4 V at 2.55 Å and 10 Cr (4 at 2.56, 2 at 2.92 and 4 at 2.98 Å)", "Cr2": "10 Cr (6 at 2.55 to 2.56 and 4 at 2.92 to 2.98 Å) and 4 V (2 at 2.58 and 2 at 2.96 Å)"}, "lowest_mixture_of_other_formulas": [{"formula": "Cr", "share_of_atoms": 0.75}, {"formula": "V", "share_of_atoms": 0.25}], "energy_above_that_mixture_meV_per_atom": 31}, "structure": {"cell": {"a": 2.922, "b": 4.181, "c": 8.451}, "sites": [["V", "2a", 0, 0, 0], ["Cr", "2c", 0.5, 0.5, 0], ["Cr", "4j", 0.5, 0, 0.2515]], "relaxed_in": "r²SCAN", "before_relaxation": {"source": "a calculated one from the Open Quantum Materials Database", "space_group": "Immm", "cell": {"a": 2.859, "b": 4.051, "c": 8.085}, "sites": [["V", "2a", 0, 0, 0], ["Cr", "2c", 0.5, 0.5, 0], ["Cr", "4j", 0.5, 0, 0.253]]}}, "notes_on_the_results": {"notes": ["Another structure of this formula, one from the Materials Project in space group Fm-3m, lies 6 meV per atom above the crystal."]}, "run_times": {"relaxation_and_ground_state": ["The learned potential PET-OMat, first guess at the structure, which DFT may not use (4 atoms): 13 s on 4 vCPUs (AMD EPYC).", "r²SCAN single point, 19 runs: from 5 s (4 atoms, 960 k-points, light settings) to 29 s (8 atoms, 384 k-points, spin-polarised, light settings) on 4 vCPUs, summing to 4.0 min.", "r²SCAN single point, 5 runs (8 atoms, spin-polarised): from 8 s (840 k-points) to 12 s (480 k-points, light settings) on 16 vCPUs (AMD EPYC), summing to 52 s.", "r²SCAN relaxation, 2 runs (4 atoms, 960 k-points): 11 s (6 steps) and 13 s (8 steps) on 4 vCPUs.", "r²SCAN relaxation, 4 runs: from 13 s (8 atoms, 378 k-points, spin-polarised, 7 steps) to 16 s (8 atoms, 840 k-points, spin-polarised, 4 steps) on 16 vCPUs (AMD EPYC), summing to 57 s.", "r²SCAN single point, 7 runs (spin-polarised): from 19 s (4 atoms, 160 k-points) to 1.7 min (8 atoms, 324 k-points, light settings) on 4 vCPUs, summing to 6.5 min.", "r²SCAN single point (8 atoms, 400 k-points, spin-polarised, light settings): 26 s on 16 vCPUs (AMD EPYC).", "r²SCAN single point with band energies (8 atoms, 840 k-points, bands at 380 k-points, spin-polarised): 14 s on 16 vCPUs (AMD EPYC).", "Together these used 84 vCPU-minutes."]}}